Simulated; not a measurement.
{"formula": "FeNi3", "space_group": "Pm-3m", "property": "the elastic constants, and the bulk, shear and Young's moduli", "method": {"name": "small strains, starting from the crystal as relaxed in r²SCAN+D4", "program": "our DFT code", "run_in": "r²SCAN+D4", "as_run": ["Our DFT code strained the relaxed crystal, in r²SCAN+D4."], "in_general": "The cell is strained slightly along each independent direction, its atoms are relaxed, and the elastic constants are read from the stresses, in the ground state's own method and magnetic order. The moduli are Hill's means for a dense polycrystal at 0 K. They say how a perfect crystal gives at first, and nothing of when it yields or breaks. Our DFT code, VASP or ABINIT gives the forces and stresses, and our own scripts fit the constants to them. Outside our DFT code they also relax the atoms, and they correct VASP's stress for its cutoff."}, "notes": ["Our DFT code strained the relaxed crystal, in r²SCAN+D4."], "structure": {"cell": {"a": 3.504}, "sites": [["Fe", "1a", 0, 0, 0], ["Ni", "3c", 0, 0.5, 0.5]], "relaxed_in": "r²SCAN+D4", "starting_structure": "a measured one from the Crystallography Open Database"}, "values": {"bulk_modulus_in_GPa": 216, "shear_modulus_in_GPa": 108, "Young's_modulus_in_GPa": 277}, "notes_on_the_results": {"notes": ["Elastic constants in GPa (atoms relaxed under strains of about 2%): C₁₁ = 303, C₁₂ = 172, C₄₄ = 151.", "A polycrystal, by Hill's mean: bulk modulus 216 GPa, shear modulus 108 GPa, Young's modulus 277 GPa, Poisson's ratio 0.29.", "A scan of these strained cells with the program dftd4 found no sharp step in D4."]}, "run_times": {"this_calculation": ["Our DFT code, r²SCAN+D4 relaxation in a fixed cell for the elastic constants, 3 runs (4 atoms, 21×21×21 k-mesh, spin-polarised, 1 step): 31 s to 1.9 min each on 16 vCPUs, summing to 3.5 min.", "dftd4, D4 dispersion coefficients under strain (4 atoms): 1 s on 4 vCPUs (AMD EPYC).", "Together these used 56 vCPU-minutes."]}}